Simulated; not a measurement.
{"fragment": "Mo(N(CH3)2)(NH)", "formula": "MoC2H7N2", "face": "β-Mo₂N(001)", "about": "Part of a network of reactions for the thermal atomic layer deposition of Mo2N on itself. The slab was cut from the crystal at rev-vdW-DF2's lattice (a = 4.244, c = 7.987 Å), and is 10.3 Å thick, with its lowest 67% of atoms held and Mo and N outermost. In rev-vdW-DF2 it had the lowest surface energy of 12 endings with the film's own formula, of 8 low-index faces that aren't polar, each in its smallest cell. In rev-vdW-DF2's tests of this slab with Cl, CO and an adatom, a finer k-mesh than the energies' moved an energy of adsorption by up to 0.03 eV (1.3%), a wider cell (where the site was the same) by 0.01 eV (0.4%), and more held layers by 0.01 eV (0.6%), where the percentages are of those energies' mean size. In rev-vdW-DF2 3.5% of the bulk crystal's phonon modes are imaginary, down to 125i cm⁻¹, so it may distort, though this slab didn't. By that functional's static energies this ending would take up more N wherever the film is stable, so a lone fragment here binds to a face that would probably be partly covered. Vibrations are taken on a rigid slab, so by the reduced mass the stretch of a bond to one of its N, other than H's, can be a quarter or more too low. The film is taken to be this form of the crystal, though it may grow in another, or be amorphous.", "method": "Plane-wave PAW DFT. rev-vdW-DF2 made the structures and vibrations, from starts that learned potentials proposed, and r²SCAN+rVV10, optB88-vdW and RPBE are single points on those structures. optB88-vdW is close kin to rev-vdW-DF2, so their agreement shows little, and RPBE has no dispersion, so it binds large fragments too weakly. A star marks what is adsorbed. Each fragment is alone in its cell on a clean face, where a film that grows is crowded and rough. Energies are electronic, with no zero-point energy unless they say so. The slab is Mo72N36, with its lowest 72 atoms held, in a cell of 1.08 nm² by 27.5 Å, with a dipole correction. Its k-mesh is 2×2 shifted for structures and 3×3 shifted for energies, which are extrapolated from a Gaussian smearing of 0.2 eV. Each energy had a search for lower electronic states. rev-vdW-DF2's also tested for a magnet, and the other methods have spin only where it found one. Free molecules and solids were relaxed in rev-vdW-DF2 too, in cells and meshes of their own, and each method has one cutoff for them and the slab. Atoms count as bonded within 1.22 times the sum of their covalent radii plus 0.1 Å, and hollows of different stacking aren't told apart. Wavenumbers are with the slab held still, so by the reduced mass the stretch of a bond to one of its atoms is too low, by up to about half where that atom is much the lighter.", "search": "The learned potential PET-MAD relaxed 112 starts, which were made by docking it at random sites. It then tried 96 changes to the lowest. Another learned potential relaxed 144 more starts. DFT relaxed 3 of the proposed structures.", "known_errors": ["Against 9 binding energies of H, O and small molecules on Ru, Rh and Ir, derived from measurements, the mean absolute error was 0.33 eV (29% of the mean size) in rev-vdW-DF2, 0.49 (43%) in r²SCAN+rVV10, 0.33 (29%) in optB88-vdW and 0.29 (25%) in RPBE. In rev-vdW-DF2, all of them were too strong. RPBE's error is mostly that of NH₃ and two alkanes, which it binds too weakly or not at all. In rev-vdW-DF2, 7 differences between them of over 0.2 eV (0.61 on average) were 25% off, and 100% had the right sign. So rev-vdW-DF2 missed our pass mark (0.2 eV and 25%, with differences under 50% off and 85% right in sign). Trends between faces are barely tested. No measured case had a halogen, a precursor or a large ligand, or was on Mo or a compound.", "In all 26 whole reactions that were checked against tabulated enthalpies (of metal halides, carbonyls and RuO₄), all four methods put the way from the gaseous precursor to the film too far uphill, by a mean 1.6 to 1.9 eV a molecule (47% to 57% of the mean size). Their spread doesn't show this error, and how it's shared among the steps is unknown.", "A random 75 early fragments were searched again, about three times as hard and from another seed. In rev-vdW-DF2 that found a state over 0.1 eV lower (3% of a mean formation energy) in 6 of them, by at most 0.8 eV. The larger ones among them had had about 50 to 65 starts on PET-MAD, where later ones have 112."], "first_starts_that_became_something_else_on_PET-MAD": {"Mo(N(CH3)2)N* + H*": 1}, "formation_energy_eV": {"reaction": "Mo(solid) + 2 CH4(g) + 2 NH3(g) → Mo(N(CH3)2)(NH)* + 3.5 H2(g)", "rev-vdW-DF2": 0.73, "r²SCAN+rVV10": 0.92, "optB88-vdW": 0.54, "RPBE": 2.49, "range": "1.95 eV, 167% of their mean size (0.38 eV without RPBE)", "signs": "agree"}, "in_rev-vdW-DF2": {"bonded": "Mo to 4 Mo; N to 1 Mo (×2)", "bonds_to_the_slab_Å": {"Mo1–Mo(s)": [2.64, 2.65, 2.79, 2.8], "N6–Mo(s)": [2.24], "N11–Mo(s)": [2.07]}, "own_bonds_Å": {"Mo1–N6": 2.13, "C2–N6": 1.48, "N6–C7": 1.48, "Mo1–N11": 1.87}, "bader_charge_e": -0.58, "bader_charges_e": {"Mo1": 0.75, "C2": 0.29, "N6": -1.1, "C7": 0.29, "N11": -1.18}, "work_function_eV": {"clean": 4.15, "with_it": 3.52}, "d_band_centre_of_the_bonded_atoms_when_clean_eV": -0.3, "largest_move_of_a_slab_atom_Å": 0.16, "wavenumbers_cm-1": "90 102 104 123 162 195 210 236 268 281 295 418 438 472 514 647 725 897 1001 1054 1095 1110 1194 1368 1393 1415 1426 1434 1440 2840 2845 2913 2914 3031 3035 3417", "poses_and_their_eV_above_it_on_the_structures_mesh": [["Mo to 4 Mo; N to 1 Mo (×2)", 0.0], ["Mo to 4 Mo; N to 1 Mo (×2)", 0.15], ["Mo to 4 Mo; N to 2 Mo", 0.52]], "structure_Å": "Mo1 0.00 0.00 1.55; C2 -1.02 -2.68 2.70; H3 -0.05 -3.02 2.31; H4 -1.76 -3.50 2.58; H5 -0.91 -2.48 3.78; N6 -1.48 -1.46 2.00; C7 -2.68 -0.99 2.71; H8 -3.50 -1.73 2.61; H9 -3.02 -0.03 2.31; H10 -2.47 -0.87 3.79; N11 1.31 1.31 1.80; H12 1.83 1.84 2.51; Mo(s) -1.53 -1.51 -0.24; Mo(s) 1.50 1.50 -0.25; Mo(s) -1.40 1.40 -0.21; Mo(s) 1.38 -1.40 -0.21"}, "run_times": ["a search for a fragment's poses with the learned potential PET-MAD (120 atoms): 1,111 s on 16 vCPUs (AMD EPYC).", "relaxations with a learned potential, and not DFT (120 atoms): 33 s on one shared H100.", "rev-vdW-DF2 relaxation of a slab, 4 runs (108 to 120 atoms): 56 to 799 s each on 16 vCPUs (AMD EPYC, Intel Xeon).", "rev-vdW-DF2 single point on a slab, with a search for lower electronic states, 3 runs (108 to 120 atoms): 31 to 1,487 s each on 16 vCPUs (AMD EPYC, Intel Xeon).", "r²SCAN+rVV10 single point on a slab, with a search for lower electronic states, 2 runs (108 to 120 atoms): 227 to 228 s each on 16 vCPUs (AMD EPYC).", "optB88-vdW single point on a slab, with a search for lower electronic states, 2 runs (108 to 120 atoms): 95 to 119 s each on 16 vCPUs (AMD EPYC, Intel Xeon).", "RPBE single point on a slab, with a search for lower electronic states, 2 runs (108 to 120 atoms): 60 to 122 s each on 16 vCPUs (AMD EPYC, Intel Xeon).", "rev-vdW-DF2 force constants of an adsorbate by finite differences in the DFT code, 2 runs (120 atoms): 776 to 1,490 s each on 16 vCPUs (AMD EPYC, Intel Xeon)."]}